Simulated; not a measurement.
{"formula": "La3Ru2Pd", "space_group": "P4/mmm", "property": "relaxed structure and formation energy", "method": {"name": "r²SCAN", "program": "dft", "known_error": "On alloys and other crystals with few anions or none in our tests, it missed measured formation enthalpies by 0.05 eV per atom and volumes by 1.5% on average. Its competing phases and elements may have used any of our builds. Put on one zero, their energies agreed within 0.13 meV per atom in nine of ten, but about one magnetic run in fifty ended in another state."}, "notes": ["A learned potential took the relaxation's first steps, and DFT finished it. No distortion of lower symmetry was looked for, except any that an order of spins or orbitals brings, so the crystal may be unstable against one.", "The hull is built from a list of measured and predicted phases of these elements, in the same method. Most of those were relaxed by a learned potential and then loosely by DFT, which in a few left the potential's cell as it was.", "In our tests the cohesive energies of 22 transition metals missed by 0.4 eV per atom on average, and a compound carries its elements' errors in proportion.", "The states at the Fermi level are averaged over about 0.1 eV.", "A label such as La1 counts that element's sites, in the structure's order.", "The formation energy is relative to double hcp La, hcp Ru and fcc Pd (ferromagnetic in r²SCAN, unlike the real metal; the moments lower that metal by about 10 meV per Pd atom).", "Our list of phases has no other structure of this formula, so none was compared."], "values": {"formation_energy_eV_per_atom": -0.337, "energy_above_hull_meV_per_atom": 107, "cohesive_energy_eV_per_atom": 5.08, "band_gap_eV": 0.0, "states_at_fermi_level_per_eV_per_atom": 0.4, "unenhanced_sommerfeld_coefficient_mJ_per_K2_per_mol_of_atoms": 0.94, "density_g_per_cm3": 8.71, "volume_Å3_per_atom": 23.03, "magnetic_order": "none", "dimensions_of_bonding": 3, "is_polar": false, "nearest_neighbours_Å": {"La–Ru": 3.06, "La–Pd": 3.18}, "neighbours": {"La1": "8 Ru at 3.09 Å and 6 La (4 at 3.51 and 2 at 3.62 Å)", "La2": "4 Ru at 3.06 Å, 4 Pd at 3.18 Å and 6 La (4 at 3.51, 1 at 3.62 and 1 at 3.97 Å)", "Ru": "8 La (4 at 3.06 and 4 at 3.09 Å) and 4 Ru at 3.51 Å", "Pd": "8 La at 3.18 Å and 4 Pd at 3.51 Å"}, "shortest_distances_of_other_pairs_Å": {"Ru–Pd": 3.76}, "lowest_mixture_of_other_formulas": [{"formula": "LaRu", "space_group": "P6_3/mmc", "share_of_atoms": 0.667, "formation_energy_eV_per_atom": -0.244, "structure_is_from": "OQMD"}, {"formula": "LaPd", "space_group": "Cmcm", "share_of_atoms": 0.333, "formation_energy_eV_per_atom": -0.844, "structure_is_from": "the Materials Project"}], "energy_above_that_mixture_meV_per_atom": 107}, "structure": {"cell": {"a": 3.511, "c": 11.211}, "sites": [["La", "1a", 0, 0, 0], ["La", "2g", 0, 0, 0.3232], ["Ru", "2h", 0.5, 0.5, 0.1642], ["Pd", "1d", 0.5, 0.5, 0.5]], "relaxed_in": "r²SCAN", "before_relaxation": {"source": "a calculated one from the Alexandria database", "space_group": "P4/mmm", "cell": {"a": 3.552, "c": 11.074}, "sites": [["La", "1a", 0, 0, 0], ["La", "2g", 0, 0, 0.3239], ["Ru", "2h", 0.5, 0.5, 0.1671], ["Pd", "1d", 0.5, 0.5, 0.5]]}}, "notes_on_the_results": {"notes": ["No lower state came from starting with parallel or opposed spins."]}, "run_times": {"relaxation_and_ground_state": ["The learned potential PET-MAD, first guess at the structure, which DFT may not use (6 atoms): 13 s on 4 vCPUs (AMD EPYC).", "r²SCAN single point, 11 runs: from 4 s (6 atoms, 256 k-points, light settings) to 41 s (12 atoms, 128 k-points, spin-polarised, light settings) on 4 vCPUs, summing to 2.8 min.", "r²SCAN relaxation (6 atoms, 288 k-points, 5 steps): 26 s on 4 vCPUs (Intel Xeon).", "r²SCAN single point with band energies (6 atoms, 324 k-points, bands at 170 k-points): 9 s on 4 vCPUs (AMD EPYC).", "Together these used 14 vCPU-minutes."]}}